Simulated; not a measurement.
{"material": "amorphous SiO₂/largely crystalline HfO₂ with an oxide layer of 50% Dy and 50% V", "family": "dipole layers between amorphous silica and largely crystalline hafnia", "design": {"dopant": "Dy", "codopant": "V", "share": 50}, "added_cations_1e14_per_cm2": {"Dy": 3.63, "V": 3.63}, "method": "Learned potentials made this structure. NEP89 quenched the two films, and PET-MAD relaxed them, and then, with every mass set to 25 u, melted the middle of the stack at 5000 K, held it at 3200 K for 4.5 ps, cooled it to 1400 K in 9 ps and then to 100 K, and relaxed it. r²SCAN in our DFT code at 500 eV (PAW, Γ point, dipole correction) then relaxed it for up to 12 steps, towards 0.12 eV/Å. Atoms tagged 0 stayed where the potentials put them, and those tagged 2 moved as one body. The undoped stacks' and crystalline oxides' values were calculated beforehand in our DFT code, with the same PAW files. A threshold shift is the vacuum step of a blank, which is the same stack with a layer of HfO₂, less this stack's. The learned potential is poor for open 4f shells, so it melted Y in place of Dy, and only the DFT relaxation tells the two apart. There Dy is trivalent, with its 4f electrons held in the core, so their levels are left out of the gap.", "check_against_measurements": "This method missed its check: for six elements, differences between mean shifts were 0.32 V off, where 0.25 was allowed and predicting no change gives 0.44. That supports a large change's direction, and not its size. The other quantities are unchecked. Measured with Dy alone, in other stacks: about −0.25 V from a 1 nm cap, of which an unknown share reached the interface (Van Elshocht et al., Journal of Vacuum Science and Technology B 27, 209, 2009). No measured shift was compared for V.", "limits": "There is no silicon channel, gate metal or fixed charge, and the layer was put at the interface by hand. The potentials have no explicit long-range electrostatics. PET-MAD's energies favour large dipoles more than r²SCAN's do, so it probably exaggerates differences between layers. The slab's free faces can set its gap. The melt's height is fixed by an assumed volume for each oxide, which the added thickness mostly repeats.", "note": "This is one small glass. Its step scatters from glass to glass by 0.6 to 1.2 V, depending on the layer, so only the mean of many is a prediction. A state's shares are as our DFT code divides it among the atoms, and another division would give other shares.", "caution": "Some of these results are doubtful; see the notes after them.", "zero_of_the_shifts": "The blank only adds HfO₂ to HfO₂, which should shift nothing, yet its vacuum step lies 0.26 ± 0.05 V from that of the stack with no layer, for an unknown cause. So the zero of these shifts is unsure by about that much, and those from the blank were mostly more negative than the measured ones.", "threshold_shift_of_all_cells_V": {"mean": -0.297, "standard_error": 0.083, "cells": 126, "mean_from_the_stack_with_no_layer": -0.037}, "r2SCAN": {"vacuum_step_hafnia_less_silica_eV": -1.749, "slab_gap_eV": 2.566, "highest_filled_state_shares": {"O": 0.95, "Si": 0.03, "Hf": 0.0, "V": 0.0, "Dy": 0.02}, "lowest_empty_state_shares": {"O": 0.24, "Si": 0.01, "Hf": 0.03, "V": 0.72, "Dy": 0.0}, "threshold_shift_V": 0.482, "largest_force_left_eV_per_angstrom": 0.116, "dopants": {"Dy": {"effective_coordination_number": 5.62, "oxygen_bond_angstrom": 2.243, "share_of_its_oxygens_on_Si": 0.41, "share_of_its_oxygens_on_Hf": 0.45}, "V": {"effective_coordination_number": 3.94, "oxygen_bond_angstrom": 1.722, "share_of_its_oxygens_on_Si": 0.12, "share_of_its_oxygens_on_Hf": 0.56}}, "Si_O_Si_bridges": 41, "oxygens_on_one_Si": 14, "O_O_bonds": 0}, "structure_from_the_learned_potentials": {"cell_angstrom": [10.5, 10.5, 30.0], "elements": "O O Si O O O O O O Si Si O Si Si Si O O O Si O O O Si O O O Si Si O O Si O O O Si O Si O O Si O O O O O Si O Si O Si Si O O Si Si Si O O O O O Si O O O O Si Si O O O O Hf O O Hf Hf O O Hf O O O Hf O O O O O O O O O Hf O O O Hf Hf O O Hf O Hf O O Hf O Hf O Hf O O O Hf O Hf Hf O O O O O Hf Hf O Hf Hf Hf Hf O O O O O O Hf O O O O Hf O O V O O Dy V Dy O O V O O O O O O Dy V O O O O Dy O O", "tags": "011110111000001011111011111000010110111000100010011000110110111011010101211221211111222112112222112221111222212121111222221121121111112211222222111111111111111111111111", "positions_angstrom": [[4.499, 5.243, 8.288], [2.258, 2.562, 9.417], [5.71, 3.783, 19.782], [7.163, 9.231, 14.442], [1.307, 6.22, 12.528], [5.368, 9.921, 8.117], [4.269, 0.28, 18.676], [9.359, 0.214, 10.4], [0.139, 5.66, 10.349], [0.792, 3.009, 8.938], [7.914, 2.068, 6.664], [8.447, 5.785, 8.797], [2.76, 0.124, 5.923], [0.438, 2.083, 6.153], [9.22, 6.406, 10.104], [2.792, 8.955, 5.51], [1.787, 3.836, 11.576], [9.545, 8.02, 10.074], [1.53, 5.424, 11.143], [8.18, 6.044, 11.289], [2.809, 1.265, 11.546], [0.823, 3.657, 5.769], [6.679, 6.304, 11.817], [5.852, 1.058, 10.091], [9.092, 8.999, 12.442], [7.85, 2.251, 11.192], [2.829, 2.75, 10.879], [3.788, 9.513, 8.311], [1.086, 4.467, 8.219], [6.609, 2.054, 5.659], [2.963, 7.455, 6.341], [5.538, 5.917, 10.709], [4.731, 3.863, 6.033], [5.541, 2.049, 12.528], [4.291, 5.183, 9.933], [4.02, 1.155, 5.505], [2.131, 5.706, 13.844], [1.017, 9.568, 11.175], [6.628, 7.854, 12.26], [8.201, 5.135, 7.34], [9.337, 1.757, 5.91], [6.716, 5.608, 6.771], [10.137, 1.818, 12.391], [8.079, 3.522, 7.368], [2.84, 0.066, 7.543], [6.01, 0.874, 8.533], [4.203, 3.675, 10.681], [5.057, 2.26, 6.191], [9.622, 5.495, 6.57], [9.384, 1.748, 10.996], [6.53, 1.357, 11.53], [3.342, 8.028, 7.818], [1.396, 0.926, 5.463], [5.08, 5.308, 6.758], [2.57, 10.095, 11.366], [7.263, 4.957, 14.594], [7.493, 1.018, 7.854], [2.635, 2.267, 17.469], [6.47, 5.37, 13.153], [1.676, 6.366, 6.358], [3.632, 5.437, 13.443], [7.497, 9.11, 12.826], [10.062, 2.807, 9.932], [4.261, 6.503, 5.96], [3.377, 9.656, 9.968], [1.08, 1.862, 15.344], [0.707, 5.04, 6.707], [9.913, 9.317, 11.033], [0.707, 1.94, 7.735], [2.841, 5.866, 10.271], [5.08, 1.998, 7.804], [6.951, 10.42, 12.122], [9.122, 4.746, 22.998], [5.9, 2.345, 20.562], [5.571, 10.292, 20.887], [3.871, 2.16, 24.103], [7.371, 2.16, 24.105], [2.335, 2.397, 20.393], [5.62, 6.109, 24.478], [2.082, 9.135, 18.947], [2.312, 10.38, 20.726], [2.259, 8.798, 16.846], [8.017, 1.959, 18.453], [9.298, 9.094, 19.038], [0.367, 8.883, 22.722], [9.124, 3.304, 24.527], [3.87, 8.882, 22.719], [0.336, 5.178, 18.928], [4.558, 3.32, 18.743], [3.875, 6.16, 22.52], [3.052, 5.73, 18.613], [3.828, 8.144, 19.018], [7.365, 8.881, 22.72], [9.115, 9.995, 23.005], [7.369, 6.162, 22.52], [9.116, 0.86, 24.478], [2.114, 5.061, 20.863], [0.413, 6.471, 20.45], [5.618, 9.998, 23.008], [7.375, 3.632, 22.712], [2.12, 3.302, 24.521], [0.486, 1.294, 20.396], [9.122, 2.326, 20.702], [2.988, 8.893, 14.828], [5.994, 8.712, 17.123], [0.371, 6.163, 22.518], [5.623, 4.748, 22.996], [5.619, 0.864, 24.484], [0.368, 7.405, 24.108], [9.237, 10.282, 20.834], [3.869, 7.406, 24.108], [6.59, 0.661, 16.395], [9.115, 8.55, 24.532], [5.238, 4.938, 20.829], [9.211, 3.759, 19.143], [5.819, 7.442, 20.289], [7.519, 6.38, 20.356], [0.369, 2.159, 24.102], [2.118, 6.106, 24.474], [3.873, 3.63, 22.71], [2.119, 0.86, 24.475], [0.367, 0.912, 22.519], [9.122, 7.608, 20.58], [7.568, 1.03, 20.421], [7.365, 7.406, 24.109], [9.145, 5.037, 20.832], [2.121, 3.894, 18.89], [2.118, 9.994, 23.003], [5.549, 9.132, 19.11], [3.699, 6.526, 20.334], [4.328, 10.384, 15.561], [9.851, 6.898, 16.325], [1.428, 4.349, 14.445], [0.482, 7.838, 18.721], [3.877, 0.912, 22.521], [2.119, 8.549, 24.531], [3.962, 1.228, 20.441], [2.075, 7.004, 14.882], [7.366, 0.912, 22.522], [0.371, 3.632, 22.708], [5.616, 8.553, 24.537], [2.123, 4.746, 22.996], [9.119, 6.108, 24.476], [5.622, 3.306, 24.523], [8.213, 0.983, 16.926], [1.607, 4.402, 16.907], [7.115, 4.482, 19.334], [10.106, 3.011, 14.107], [8.453, 6.238, 16.894], [4.848, 3.716, 13.553], [8.755, 4.636, 17.292], [2.929, 9.497, 12.876], [5.773, 9.312, 15.568], [0.357, 2.668, 18.891], [7.418, 9.926, 19.161], [3.697, 2.796, 15.216], [4.78, 8.079, 14.872], [8.753, 4.604, 14.227], [8.027, 7.136, 18.388], [1.427, 6.598, 17.005], [2.119, 2.992, 15.933], [7.24, 6.261, 15.629], [2.039, 7.697, 20.644], [0.427, 10.396, 18.959], [8.932, 1.893, 15.777], [4.752, 1.819, 16.878], [6.287, 3.817, 15.175], [9.031, 10.003, 17.156]]}, "structure_after_r2SCAN": {"cell_angstrom": [10.5, 10.5, 30.0], "elements": "O O Si O O O O O O Si Si O Si Si Si O O O Si O O O Si O O O Si Si O O Si O O O Si O Si O O Si O O O O O Si O Si O Si Si O O Si Si Si O O O O O Si O O O O Si Si O O O O Hf O O Hf Hf O O Hf O O O Hf O O O O O O O O O Hf O O O Hf Hf O O Hf O Hf O O Hf O Hf O Hf O O O Hf O Hf Hf O O O O O Hf Hf O Hf Hf Hf Hf O O O O O O Hf O O O O Hf O O V O O Dy V Dy O O V O O O O O O Dy V O O O O Dy O O", "tags": "011110111000001011111011111000010110111000100010011000110110111011010101211221211111222112112222112221111222212121111222221121121111112211222222111111111111111111111111", "positions_angstrom": [[4.499, 5.243, 8.288], [2.275, 2.617, 9.42], [6.503, 4.268, 19.478], [7.66, 9.373, 14.289], [1.478, 6.36, 12.466], [5.368, 9.921, 8.117], [5.105, 0.812, 18.371], [9.516, 0.218, 10.275], [0.225, 5.679, 10.329], [0.792, 3.009, 8.938], [7.914, 2.068, 6.664], [8.447, 5.785, 8.797], [2.76, 0.124, 5.923], [0.438, 2.083, 6.153], [9.334, 6.448, 10.01], [2.792, 8.955, 5.51], [1.825, 3.891, 11.601], [9.734, 8.038, 9.88], [1.616, 5.493, 11.118], [8.331, 6.166, 11.236], [2.88, 1.326, 11.524], [0.823, 3.657, 5.769], [6.834, 6.353, 11.766], [5.873, 1.12, 10.084], [9.295, 8.93, 12.254], [7.963, 2.204, 11.178], [2.858, 2.801, 10.871], [3.788, 9.513, 8.311], [1.086, 4.467, 8.219], [6.609, 2.054, 5.659], [2.963, 7.455, 6.341], [5.672, 5.875, 10.701], [4.731, 3.863, 6.033], [5.717, 1.939, 12.582], [4.376, 5.2, 9.931], [4.02, 1.155, 5.505], [2.496, 5.933, 13.679], [1.171, 9.583, 11.124], [6.75, 7.877, 12.26], [8.201, 5.135, 7.34], [9.337, 1.757, 5.91], [6.716, 5.608, 6.771], [10.323, 1.73, 12.318], [8.079, 3.522, 7.368], [2.84, 0.066, 7.543], [6.01, 0.874, 8.533], [4.266, 3.694, 10.71], [5.057, 2.26, 6.191], [9.622, 5.495, 6.57], [9.494, 1.712, 10.969], [6.647, 1.308, 11.491], [3.342, 8.028, 7.818], [1.396, 0.926, 5.463], [5.08, 5.308, 6.758], [2.696, 10.163, 11.313], [7.6, 4.948, 14.489], [7.493, 1.018, 7.854], [3.384, 2.642, 17.246], [6.743, 5.403, 13.098], [1.676, 6.366, 6.358], [3.91, 5.575, 13.079], [7.741, 9.102, 12.674], [10.079, 2.851, 9.939], [4.261, 6.503, 5.96], [3.47, 9.693, 9.94], [1.424, 2.245, 15.427], [0.707, 5.04, 6.707], [10.093, 9.317, 10.871], [0.707, 1.94, 7.735], [2.932, 5.882, 10.242], [5.08, 1.998, 7.804], [7.125, 10.339, 11.912], [9.95, 5.273, 22.697], [6.724, 2.852, 20.274], [6.384, 10.818, 20.596], [4.698, 2.686, 23.803], [8.198, 2.687, 23.805], [3.136, 2.886, 20.168], [6.447, 6.635, 24.178], [2.802, 9.554, 18.708], [3.111, 10.876, 20.425], [2.889, 9.104, 16.629], [8.842, 2.351, 18.153], [10.077, 9.567, 18.77], [1.194, 9.409, 22.421], [9.951, 3.831, 24.227], [4.698, 9.408, 22.418], [1.131, 5.656, 18.621], [5.259, 3.803, 18.54], [4.702, 6.687, 22.219], [3.858, 6.266, 18.36], [4.596, 8.714, 18.818], [8.192, 9.407, 22.42], [9.943, 10.521, 22.704], [8.196, 6.689, 22.219], [9.944, 1.387, 24.177], [2.924, 5.562, 20.576], [1.152, 6.938, 20.155], [6.446, 10.525, 22.708], [8.202, 4.158, 22.411], [2.947, 3.828, 24.221], [1.315, 1.776, 20.103], [9.934, 2.806, 20.402], [3.541, 9.129, 14.679], [6.687, 8.879, 16.942], [1.198, 6.689, 22.218], [6.451, 5.275, 22.696], [6.447, 1.39, 24.184], [1.195, 7.932, 23.808], [10.035, 10.772, 20.548], [4.696, 7.933, 23.807], [7.185, 0.846, 16.317], [9.942, 9.077, 24.232], [6.125, 5.474, 20.519], [10.033, 4.201, 18.845], [6.63, 7.962, 19.981], [8.259, 6.81, 20.026], [1.196, 2.685, 23.801], [2.946, 6.633, 24.174], [4.7, 4.157, 22.409], [2.946, 1.386, 24.174], [1.194, 1.438, 22.218], [9.846, 8.073, 20.27], [8.375, 1.518, 20.116], [8.193, 7.932, 23.808], [9.946, 5.512, 20.524], [3.008, 4.383, 18.652], [2.946, 10.52, 22.702], [6.326, 9.662, 18.823], [4.499, 7.064, 20.047], [4.937, 10.628, 15.327], [10.426, 7.243, 15.892], [1.815, 4.613, 14.381], [1.187, 8.275, 18.459], [4.704, 1.438, 22.22], [2.946, 9.076, 24.23], [4.78, 1.751, 20.118], [2.626, 7.249, 14.668], [8.194, 1.438, 22.221], [1.198, 4.158, 22.407], [6.443, 9.08, 24.236], [2.95, 5.272, 22.696], [9.947, 6.635, 24.176], [6.449, 3.833, 24.222], [8.837, 1.239, 16.694], [2.555, 4.846, 16.694], [7.911, 4.902, 18.966], [10.614, 3.157, 13.851], [9.118, 6.497, 16.565], [5.134, 3.842, 13.22], [9.64, 4.939, 16.938], [3.206, 9.606, 12.764], [6.32, 9.496, 15.429], [1.207, 3.161, 18.628], [8.212, 10.393, 18.861], [4.022, 2.908, 14.817], [5.309, 8.26, 14.768], [9.018, 4.5, 13.979], [8.805, 7.391, 18.066], [1.984, 6.952, 16.783], [2.638, 3.296, 15.784], [7.747, 6.276, 15.463], [2.779, 8.181, 20.357], [1.198, 10.858, 18.674], [9.346, 2.09, 15.411], [5.433, 2.224, 16.41], [6.542, 3.864, 15.093], [9.785, 10.317, 16.855]]}, "notes_on_the_results": {"known_limit": "Where our DFT code holds a lanthanide's 4f shell in the core, it uses pslibrary's PAW files with an added f projector. That projector was set by agreement with VASP, so a repeat in VASP isn't wholly independent. "}, "run_times": ["melt and quench of 2 cells with the learned potential PET-MAD, 64 runs (168 atoms): 2,543 to 5,725 s each on 4 vCPUs (AMD EPYC, Intel Xeon).", "r²SCAN relaxation in our DFT code, 128 runs (168 atoms): 115 to 1,198 s each on 16 vCPUs (AMD EPYC, Intel Xeon).", "HSE06 single point in our DFT code, 4 runs (168 atoms): 693 to 1,513 s each on 16 vCPUs (AMD EPYC, Intel Xeon)."]}